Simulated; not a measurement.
{"formula": "Pd4CuZn3", "space_group": "I4/mmm", "property": "Bader charges", "method": {"name": "r²SCAN, with Bader's analysis of the density", "program": "our DFT code", "known_error": "In our tests on over 100 crystals, our DFT code's and VASP's mean charges of an element differed by 0.01 e in the median, and by about 0.3 e at most, in perchlorates, where our DFT code's match a calculation with all the electrons."}, "notes": ["A Bader charge is not an oxidation state: in a salt it's usually smaller, and in an alloy it also counts how the atoms share the space.", "Our own script averages the atoms' charges, and gives any maximum of the density on a bond between two like atoms of a non-metal or metalloid to those atoms.", "Electrons between the atoms, as in an electride, count as an atom's unless the density has a maximum there."], "values": {"mean_charges_e": {"Pd": -0.42, "Cu": 0.2, "Zn": 0.49}, "mean_basin_volumes_Å3": {"Pd": 16.4, "Cu": 11.2, "Zn": 11.0}}, "structure": {"cell": {"a": 4.312, "c": 11.792}, "sites": [["Pd", "8g", 0, 0.5, 0.1249], ["Cu", "2a", 0, 0, 0], ["Zn", "2b", 0, 0, 0.5], ["Zn", "4e", 0, 0, 0.2477]], "relaxed_in": "r²SCAN", "starting_structure": "a calculated one from the Alexandria database"}, "ground_state": {"method": "r²SCAN", "program": "our DFT code", "energy_above_hull_meV_per_atom": 4, "magnetic_order": "none"}, "run_times": {"this_property": ["Our DFT code, r²SCAN single point with Bader charges (8 atoms, 864 k-points): 33 s on 4 vCPUs (AMD EPYC)."]}}